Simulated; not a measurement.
{"formula": "TlTbW2O8", "space_group": "C2/c", "property": "band gap", "method": {"name": "HSE06, without phonons or spin–orbit coupling, but for the values that name the coupling", "program": "our DFT code"}, "notes": ["HSE06's band edges were sought on its k-mesh, at points where the ground state's bands lie at or near their edges, and where its own levels pointed to a narrower gap. So a place that symmetry doesn't fix is usually taken from those bands, and is only rough.", "Real 4f levels can lie within the gap, and absorb light below it.", "Coordinates of k are in the reciprocal axes of the conventional cell.", "The remaining notes are on the crystal's structure and ground state.", "Tb is calculated as trivalent, with its 4f electrons held in the core, so their moment and levels are left out. Its PAW file is pslibrary's, regenerated with an added f projector that was set by agreement with VASP.", "The ground state's values with spin–orbit coupling are our DFT code's without it, plus the changes that VASP finds in r²SCAN, since our DFT code can't add it with our PAW files that hold 4f electrons in the core."], "structure": {"cell": {"a": 10.694, "b": 10.492, "c": 7.546, "beta": 130.63}, "sites": [["Tl", "4e", 0, 0.2053, 0.25], ["Tb", "4e", 0, 0.7724, 0.25], ["W", "8f", 0.196, 0.4989, 0.7331], ["O", "8f", 0.0244, 0.3929, 0.9716], ["O", "8f", 0.1281, 0.08, 0.6908], ["O", "8f", 0.1896, 0.4276, 0.4412], ["O", "8f", 0.2276, 0.1574, 0.128]], "relaxed_in": "r²SCAN", "starting_structure": "a calculated one from the Materials Project"}, "values": {"band_gap_eV": 4.22, "gap_type": "indirect", "valence_top_at": "zone-boundary point k = (0, 1, 0)", "conduction_bottom_at": "near k = (1, 0, −0.22)", "least_direct_gap_eV": 4.32, "least_direct_gap_at": "near k = (0.01, 1, −0.15)", "band_gap_with_spin_orbit_eV": 4.16, "least_direct_gap_with_spin_orbit_eV": 4.26}, "ground_state": {"method": "r²SCAN", "program": "our DFT code", "energy_above_hull_meV_per_atom": 0, "band_gap_eV": 3.52, "band_gap_with_spin_orbit_eV": 3.46, "magnetic_order_without_4f_moments": "none"}, "notes_on_the_results": {"notes": ["At their nearest, the two edges' k-points lie 0.24 Å⁻¹ apart.", "The gap with spin–orbit coupling is HSE06's, less the 0.06 eV that the coupling takes from the gap in VASP's r²SCAN on this structure. That is only an estimate. The least direct gap with it is estimated in the same way. The coupling can't be added in our DFT code, since our PAW files with 4f electrons in the core are only scalar-relativistic.", "The remaining notes are on the crystal's structure and ground state.", "Tb's filled 4f level can really lie above the anions' bands, and narrow the gap greatly. Tb₂O₃'s measured optical gap is 3.8 eV (quoted by Gillen et al., arXiv:1208.0503), while in our test HSE06 gave 5.1 with Tb's 4f shell frozen."], "on_the_method": {"known_error": "In our tests on 35 oxides of early transition metals to which it gave over 4 eV, HSE06's gap was always wider than the measured one, mostly an edge of absorption, by 1.0 eV on average."}}, "run_times": {"this_property": ["Our DFT code, HSE06 single point with band energies (24 atoms, 16 k-points, bands at 4 k-points): 2.0 min on 16 vCPUs (Intel Xeon)."]}}